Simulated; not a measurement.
{"formula": "NaHg2I5", "space_group": "P1", "property": "Bader charges", "method": {"name": "r²SCAN+rVV10, with Bader's analysis of the density", "program": "our DFT code", "known_error": "In our tests on over 100 crystals, our DFT code's and VASP's mean charges of an element differed by 0.01 e in the median, and by about 0.3 e at most, in perchlorates, where our DFT code's match a calculation with all the electrons."}, "notes": ["Sites are numbered by element in the order of the structure's list, and are given only where an element's atoms differ by 0.05 e or more.", "A Bader charge is not an oxidation state: in a salt it's usually smaller, and in an alloy it also counts how the atoms share the space.", "Our own script averages the atoms' charges, and gives any maximum of the density on a bond between two like atoms of a non-metal or metalloid to those atoms.", "The values leave out spin–orbit coupling.", "The remaining notes are on the crystal's structure and ground state.", "The gap of a halide in r²SCAN+rVV10 is typically 25 to 35% too narrow, by our tests.", "With spin–orbit coupling a gap in r²SCAN+rVV10 is usually too narrow, so it needn't be nearer the real one than the gap without."], "values": {"mean_charges_e": {"Na": 0.87, "Hg": 0.44, "I": -0.35}, "charges_of_unlike_sites_e": {"I1": -0.37, "I2": -0.45, "I3": -0.29, "I4": -0.33, "I5": -0.31}, "mean_basin_volumes_Å3": {"Na": 10.3, "Hg": 28.4, "I": 49.8}}, "structure": {"cell": {"a": 6.301, "b": 7.615, "c": 7.722, "alpha": 80.69, "beta": 68.72, "gamma": 66.56}, "sites": [["Na", "1a", 0, 0, 0], ["Hg", "1a", 0.4003, 0.1738, 0.3209], ["Hg", "1a", 0.5963, 0.5953, 0.5157], ["I", "1a", 0.206, 0.61, 0.8211], ["I", "1a", 0.4812, 0.0208, -0.0081], ["I", "1a", 0.635, 0.4493, 0.1854], ["I", "1a", 0.8163, 0.8667, 0.431], ["I", "1a", 0.9894, 0.2504, 0.6248]], "relaxed_in": "r²SCAN+rVV10", "starting_structure": "a calculated one from the Alexandria database"}, "ground_state": {"method": "r²SCAN+rVV10", "program": "our DFT code", "energy_above_hull_meV_per_atom": 46, "magnetic_order": "none"}, "run_times": {"this_property": ["Our DFT code, r²SCAN+rVV10 single point with Bader charges (8 atoms, 140 k-points): 35 s on 16 vCPUs (Intel Xeon)."]}}